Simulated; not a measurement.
{"formula": "CaFeOSe", "space_group": "Pnma", "property": "infrared spectrum", "method": {"name": "r²SCAN, from the harmonic vibrations at Γ and the Born charges, with those charges from Berry phases, and with the electronic permittivity in HSE06", "program": "dft", "known_error": "In our tests of r²SCAN on 200 measured infrared and Raman lines of 41 crystals, half of the frequencies were within 1.6% and nine in ten within 7%, soft ones worst, but no intensity was compared with a measurement; none of those tests was on a magnet."}, "notes": ["In our tests HSE06's electronic permittivity was 5% below the measured one in MnO, and 7 to 25% below PBEsol+U's in four oxides.", "By symmetry, the optical modes are 8Ag + 4B1g + 8B2g + 4B3g, seen in Raman spectra alone; 7B1u + 3B2u + 7B3u, seen in infrared spectra alone; and 4Au, seen in neither.", "Only a few kinds of bond are examined in naming a mode's motion, so it may also stretch others.", "The lines are at their harmonic, transverse frequencies. Stability away from Γ wasn't calculated. Intensities are areas, averaged over directions and for a mole of the formula as it's written. A relative one has the largest as 100, and is null where symmetry forbids the line. Brackets give the direction of the field that is absorbed. Only the main shares of the kinetic energy are given.", "The remaining notes are on the crystal's structure and ground state.", "r²SCAN can choose the wrong magnetic order, or give one to a crystal that really has none.", "r²SCAN puts the magnetic metals Cr, Fe and Co too low in energy beside many of their compounds, so this crystal's energy above the hull may be too high."], "caution": "The crystal's structure or ground state is in some doubt; see the notes after the results.", "structure": {"cell": {"a": 5.897, "b": 3.91, "c": 13.034}, "sites": [["Ca", "4c", 0.2467, 0.25, 0.0818], ["Fe", "4c", 0.1137, 0.25, 0.7928], ["O", "4c", 0.2995, 0.25, 0.6751], ["Se", "4c", 0.2432, 0.25, 0.4029]], "relaxed_in": "r²SCAN", "starting_structure": "a calculated one from the Materials Project"}, "values": {"infrared_active_lines": 17, "strongest_line_cm-1": 562, "its_intensity_km_per_mol": 454, "total_intensity_km_per_mol": 1801, "highest_polar_longitudinal_frequency_cm-1": 628, "lines": [{"frequency_cm-1": 51, "symmetry": "Ag", "relative_intensity": null, "raman_active": true, "kinetic_energy": "Fe 53%, Se 30%"}, {"frequency_cm-1": 55, "symmetry": "B1u (∥ c)", "relative_intensity": 0, "raman_active": false, "kinetic_energy": "Se 60%, Ca 25%"}, {"frequency_cm-1": 72, "symmetry": "B1g", "relative_intensity": null, "raman_active": true, "kinetic_energy": "Se 41%, Fe 40%"}, {"frequency_cm-1": 74, "symmetry": "Ag", "relative_intensity": null, "raman_active": true, "kinetic_energy": "Se 57%, Fe 20%, Ca 16%"}, {"frequency_cm-1": 76, "symmetry": "Au", "relative_intensity": null, "raman_active": false, "kinetic_energy": "Se 55%, Fe 26%"}, {"frequency_cm-1": 88, "symmetry": "B2g", "relative_intensity": null, "raman_active": true, "kinetic_energy": "Fe 47%, Se 44%"}, {"frequency_cm-1": 92, "symmetry": "B3g", "relative_intensity": null, "raman_active": true, "kinetic_energy": "Se 61%, Fe 37%"}, {"frequency_cm-1": 95, "symmetry": "B3u (∥ a)", "relative_intensity": 0, "raman_active": false, "kinetic_energy": "Se 68%, Fe 26%"}, {"frequency_cm-1": 109, "symmetry": "B2g", "relative_intensity": null, "raman_active": true, "kinetic_energy": "Se 83%"}, {"frequency_cm-1": 117, "symmetry": "B2g", "relative_intensity": null, "raman_active": true, "kinetic_energy": "Ca 48%, Fe 33%, O 18%"}, {"frequency_cm-1": 131, "symmetry": "Au", "relative_intensity": null, "raman_active": false, "kinetic_energy": "Ca 64%, O 16%"}, {"frequency_cm-1": 132, "symmetry": "B3g", "relative_intensity": null, "raman_active": true, "kinetic_energy": "Ca 77%, O 21%"}, {"frequency_cm-1": 134, "symmetry": "B3u (∥ a)", "relative_intensity": 0, "raman_active": false, "kinetic_energy": "Ca 37%, Fe 37%, Se 22%"}, {"frequency_cm-1": 138, "symmetry": "B1g", "relative_intensity": null, "raman_active": true, "kinetic_energy": "Ca 56%, Se 34%"}, {"frequency_cm-1": 152, "symmetry": "B1u (∥ c)", "relative_intensity": 12, "raman_active": false, "kinetic_energy": "Ca 39%, Fe 29%, Se 25%"}, {"frequency_cm-1": 155, "symmetry": "B2u (∥ b)", "relative_intensity": 22, "raman_active": false, "kinetic_energy": "Ca 56%, Se 36%"}, {"frequency_cm-1": 159, "symmetry": "B3u (∥ a)", "relative_intensity": 0, "raman_active": false, "kinetic_energy": "Fe 63%, Se 21%"}, {"frequency_cm-1": 160, "symmetry": "Ag", "relative_intensity": null, "raman_active": true, "kinetic_energy": "Se 43%, Fe 42%"}, {"frequency_cm-1": 161, "symmetry": "B1u (∥ c)", "relative_intensity": 10, "raman_active": false, "kinetic_energy": "Fe 52%, Se 34%"}, {"frequency_cm-1": 167, "symmetry": "Ag", "relative_intensity": null, "raman_active": true, "kinetic_energy": "Se 45%, Ca 35%, Fe 19%"}, {"frequency_cm-1": 175, "symmetry": "B2g", "relative_intensity": null, "raman_active": true, "kinetic_energy": "Se 42%, Fe 37%, Ca 20%"}, {"frequency_cm-1": 183, "symmetry": "Au", "relative_intensity": null, "raman_active": false, "kinetic_energy": "Fe 61%, Se 37%"}, {"frequency_cm-1": 185, "symmetry": "B3g", "relative_intensity": null, "raman_active": true, "kinetic_energy": "Fe 60%, Se 39%"}, {"frequency_cm-1": 187, "symmetry": "B2u (∥ b)", "relative_intensity": 4, "raman_active": false, "kinetic_energy": "Fe 69%, Se 22%"}, {"frequency_cm-1": 194, "symmetry": "B1g", "relative_intensity": null, "raman_active": true, "kinetic_energy": "Fe 58%, Se 25%, Ca 16%"}, {"frequency_cm-1": 201, "symmetry": "Ag", "relative_intensity": null, "raman_active": true, "kinetic_energy": "Ca 64%, Fe 33%"}, {"frequency_cm-1": 203, "symmetry": "B1u (∥ c)", "relative_intensity": 5, "raman_active": false, "kinetic_energy": "Ca 56%, Se 38%"}, {"frequency_cm-1": 207, "symmetry": "B3u (∥ a)", "relative_intensity": 43, "raman_active": false, "kinetic_energy": "Ca 69%, Se 26%"}, {"frequency_cm-1": 213, "symmetry": "B2g", "relative_intensity": null, "raman_active": true, "kinetic_energy": "Ca 65%, Se 30%"}, {"frequency_cm-1": 216, "symmetry": "Ag", "relative_intensity": null, "raman_active": true, "kinetic_energy": "Ca 71%, Se 22%"}, {"frequency_cm-1": 240, "symmetry": "B3u (∥ a)", "relative_intensity": 0, "raman_active": false, "kinetic_energy": "Ca 61%, Se 21%, Fe 17%"}, {"frequency_cm-1": 244, "symmetry": "B1u (∥ c)", "relative_intensity": 30, "raman_active": false, "kinetic_energy": "Ca 46%, Fe 35%, O 18%"}, {"frequency_cm-1": 259, "symmetry": "B2g", "relative_intensity": null, "raman_active": true, "kinetic_energy": "Ca 46%, Fe 40%"}, {"frequency_cm-1": 327, "symmetry": "Au", "relative_intensity": null, "raman_active": false, "kinetic_energy": "O 80%, Ca 20%"}, {"frequency_cm-1": 328, "symmetry": "B3g", "relative_intensity": null, "raman_active": true, "kinetic_energy": "O 79%, Ca 21%"}, {"frequency_cm-1": 342, "symmetry": "B2u (∥ b)", "relative_intensity": 63, "raman_active": false, "kinetic_energy": "O 84%, Ca 15%"}, {"frequency_cm-1": 345, "symmetry": "B1g", "relative_intensity": null, "raman_active": true, "kinetic_energy": "O 82%, Ca 16%"}, {"frequency_cm-1": 433, "symmetry": "Ag", "relative_intensity": null, "raman_active": true, "kinetic_energy": "O 93%", "motion": "stretches Fe–O"}, {"frequency_cm-1": 455, "symmetry": "B3u (∥ a)", "relative_intensity": 31, "raman_active": false, "kinetic_energy": "O 90%", "motion": "stretches Fe–O"}, {"frequency_cm-1": 494, "symmetry": "B1u (∥ c)", "relative_intensity": 44, "raman_active": false, "kinetic_energy": "O 66%, Fe 34%", "motion": "stretches Fe–O"}, {"frequency_cm-1": 502, "symmetry": "B2g", "relative_intensity": null, "raman_active": true, "kinetic_energy": "O 72%, Fe 27%", "motion": "stretches Fe–O"}, {"frequency_cm-1": 560, "symmetry": "Ag", "relative_intensity": null, "raman_active": true, "kinetic_energy": "O 80%, Fe 20%", "motion": "stretches Fe–O"}, {"frequency_cm-1": 562, "symmetry": "B3u (∥ a)", "relative_intensity": 100, "raman_active": false, "kinetic_energy": "O 80%, Fe 19%", "motion": "stretches Fe–O"}, {"frequency_cm-1": 569, "symmetry": "B1u (∥ c)", "relative_intensity": 29, "raman_active": false, "kinetic_energy": "O 96%", "motion": "stretches Fe–O"}, {"frequency_cm-1": 587, "symmetry": "B2g", "relative_intensity": null, "raman_active": true, "kinetic_energy": "O 92%", "motion": "stretches Fe–O"}]}, "ground_state": {"method": "r²SCAN", "program": "dft", "energy_above_hull_meV_per_atom": 45, "magnetic_order": "antiferromagnetic"}, "notes_on_the_results": {"notes": ["The Born charges, as means over directions and each element's atoms, are 2.56 for Ca, 1.70 for Fe, −2.27 for O and −1.99 for Se. A line's dipole needn't follow from the mean Born charges, since their principal values run from 1.15 to 2.58 for Fe and from −3.03 to −1.66 for O.", "The remaining notes are on the crystal's structure and ground state.", "Without a U, the gap in r²SCAN of a compound with moments on an open d shell can be several times too narrow."]}, "run_times": {"this_property": ["r²SCAN finite-difference Γ-point phonons with their ground state (16 atoms, 80 k-points, spin-polarised): 10 min on 16 vCPUs (Intel Xeon).", "r²SCAN single point with Berry-phase polarisation, 17 runs (16 atoms, 210 k-points, spin-polarised): 21 s to 2.3 min each on 16 vCPUs, summing to 20 min.", "HSE06 single point (16 atoms, 24 k-points, spin-polarised): 95 s on 16 vCPUs (Intel Xeon).", "HSE06 DFPT permittivity and Born charges with their ground state (16 atoms, 24 k-points, further k-points of its own for the field's response, spin-polarised): 23 min on 32 vCPUs (Intel Xeon).", "Together these used 21 vCPU-hours."]}}